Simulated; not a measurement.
{"formula": "Ti6CBi", "space_group": "R-3m", "property": "plasma frequency and Fermi velocity", "method": {"name": "r²SCAN", "program": "The DFT code and BoltzTraP2 26.3.1", "known_error": "In our tests on 28 metals, its plasma frequencies missed the measured ones by 13% in the median and were mostly too high, most of all in the magnets Fe and FeSn, at 1.7 and 2.6 times the measured."}, "notes": ["BoltzTraP2 interpolated the bands from 504 irreducible k-points. The sums over the Fermi surface are at 300 K, without spin–orbit coupling. The plasma frequency is Drude's, unscreened. All electrons are taken to have one mean free path λ, which isn't calculated. Correlations that make electrons heavier are left out."], "structure": {"cell": {"a": 8.172, "c": 6.972}, "sites": [["Ti", "18h", 0.1284, 0.8716, 0.1461], ["C", "3a", 0, 0, 0], ["Bi", "3b", 0, 0, 0.5]], "relaxed_in": "r²SCAN", "starting_structure": "a calculated one from the Alexandria database"}, "values": {"plasma_frequency_eV": 2.49, "rms_fermi_velocity_1e5_m_per_s": 2.96, "resistivity_times_mean_free_path_1e-16_ohm_m2": 24.7, "lowest_plasma_frequency_eV": 2.17, "highest_plasma_frequency_eV": 3.03, "resistivity_times_mean_free_path_along_best_axis_1e-16_ohm_m2": 17.1, "resistivity_times_mean_free_path_along_worst_axis_1e-16_ohm_m2": 31.7}, "ground_state": {"method": "r²SCAN", "program": "dft", "energy_above_hull_meV_per_atom": 54, "magnetic_order": "none"}, "notes_on_the_results": {"notes": ["The plasma frequency is 2.17 eV in the ab plane and 3.03 along c, with a root mean square of 2.49. On their own k-mesh, these sums have 0.45 states per eV and atom at the Fermi level.", "The resistivity times λ is 31.7 × 10⁻¹⁶ Ω m² in the ab plane and 17.1 along c, with a harmonic mean of 24.7."]}, "run_times": {"this_property": ["r²SCAN single point with band energies, 2 runs (8 atoms, 325 k-points): 15 s (bands at 85 k-points) and 19 s (bands at 175 k-points) on 4 vCPUs (AMD EPYC).", "r²SCAN single point with band energies, 3 runs (8 atoms, 325 k-points): from 12 s (bands at 320 k-points) to 13 s (bands at 504 k-points) on 16 vCPUs (AMD EPYC), summing to 38 s.", "BoltzTraP2, band interpolation and Boltzmann transport, 3 runs (8 atoms, 4 bands): from 3 s (85 irreducible k-points) to 4 s (504 irreducible k-points) on 4 vCPUs (AMD EPYC), summing to 10 s.", "Together these used 13 vCPU-minutes."]}}